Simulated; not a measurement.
{"formula": "CsSH", "space_group": "I4/m", "property": "surface energy and band edges", "of": {"face": "(1 1 0)", "termination": "half a plane of Cs2S2, with H at 0.94 Å beneath it as cut"}, "method": {"name": "r²SCAN+rVV10 on a slab, with HSE06 for the band edges that are marked so", "program": "our DFT code", "known_error": "In our tests on ten faces, ionisation energies were on average 0.4 eV off in HSE06 and 0.8 in r²SCAN, and up to 1.1 and 1.7 too low (MgO), and seven faces' affinities 0.3 and 0.4 eV off on average, and up to 0.9 and 1.2; the surface energy is untested."}, "notes": ["The cut leaves half of one plane on each side, and a face that ends in a whole plane can have very different values.", "The cut breaks 22.9 Cs–S (3.62 to 3.73 Å) bonds per nm², for the two new faces together.", "The slab is bare and stoichiometric. A learned potential (PET-OMat) chose its cut and starting positions, from which r²SCAN+rVV10 relaxed it, with its middle held. A reconstruction may have been missed.", "The remaining notes are on the crystal's structure and ground state.", "The gap in r²SCAN+rVV10 is typically 20 to 30% too narrow, by our tests."], "caution": "Some of these results are doubtful; see the notes after them.", "values": {"surface_energy_J_per_m2": 0.33, "ionisation_energy_eV": 4.72, "electron_affinity_eV": 0.91, "ionisation_energy_hse06_eV": 5.18, "electron_affinity_hse06_eV": 0.62, "gap_at_face_eV": 3.81, "tensile_surface_stress_averaged_over_directions_N_per_m": 0.3, "outer_atoms_move_out_from_slab_middle_A": {"Cs": -0.11, "S": -0.11}}, "structure": {"cell": {"a": 8.164, "c": 9.072}, "sites": [["Cs", "4d", 0, 0.5, 0.25], ["Cs", "4e", 0, 0, 0.2317], ["H", "8h", 0.2592, 0.418, 0], ["S", "8h", 0.2519, 0.7415, 0]], "relaxed_in": "r²SCAN+rVV10", "starting_structure": "a calculated one from the Materials Project", "slab": {"atoms": 36, "thickness_A": 17.3, "surface_cell": {"a": 7.34, "b": 7.34, "gamma": 103.7}}}, "ground_state": {"method": "r²SCAN+rVV10", "program": "our DFT code", "energy_above_hull_meV_per_atom": 0, "magnetic_order": "none"}, "notes_on_the_results": {"notes": ["Relaxing moves H atoms by up to 1.6 Å, so the values are of a face that has rearranged, and may no longer end as it was cut.", "Another cut of this face gives 0.25 J/m², as the mean of its two sides.", "The remaining notes are on the crystal's structure and ground state.", "Only estimates put some other structures of this formula higher, so one may still be lower. They rest partly on a stored DFT result in VASP's r²SCAN, shifted by a fit to the scale of our DFT code's r²SCAN+rVV10, and partly on a structure that a learned potential relaxed, and DFT didn't."]}, "run_times": {"this_property": ["The learned potential PET-OMat, first guess at the structure, which DFT may not use (12 atoms): 9 s on 4 vCPUs (AMD EPYC).", "The learned potential PET-OMat, screening and relaxations of candidate slabs, 3 runs (at most 128 atoms): from 52 s (1 face) to 10 min (12 faces) on 16 vCPUs (AMD EPYC), summing to 13 min.", "Our DFT code, r²SCAN+rVV10 relaxation in a fixed cell, 12 runs (cell with vacuum): from 15 s (24 atoms, 9 k-points, 4 steps) to 48 s (72 atoms, 6 k-points, 5 steps) on 16 vCPUs, summing to 5.1 min.", "Our DFT code, r²SCAN+rVV10 single point, 15 runs (cell with vacuum): from 8 s (24 atoms, 9 k-points) to 32 s (72 atoms, 6 k-points) on 16 vCPUs (AMD EPYC), summing to 3.5 min.", "Our DFT code, r²SCAN+rVV10 single point, 7 runs: from 6 s (12 atoms, 45 k-points) to 25 s (24 atoms, 4 k-points, cell with vacuum) on 4 vCPUs, summing to 1.7 min.", "Our DFT code, r²SCAN+rVV10 single point with band energies, 6 runs (cell with vacuum): from 30 s (36 atoms, 9 k-points, bands at 13 k-points) to 76 s (72 atoms, 6 k-points, bands at 17 k-points) on 16 vCPUs (AMD EPYC), summing to 4.5 min.", "Our DFT code, r²SCAN+rVV10 single point with band energies, 2 runs (12 atoms, bands at 1 k-point): 4 s (16 k-points) and 4 s (3×3×3 k-mesh) on 4 vCPUs (AMD EPYC).", "Our DFT code, HSE06 single point, 7 runs: from 8 s (12 atoms, 16 k-points) to 34 s (24 atoms, 4 k-points, cell with vacuum) on 16 vCPUs (AMD EPYC), summing to 2.8 min.", "Together these used 7.7 vCPU-hours.", "These runs were for 6 cuts of its faces together."]}}